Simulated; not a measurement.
{"formula": "CsBiF4", "space_group": "Cmcm", "property": "refractive index and optical absorption", "method": {"name": "r²SCAN by independent particles, moved to HSE06's gap, without excitons, local fields, phonons or spin–orbit coupling", "program": "dft", "known_error": "In our tests on 54 crystals with direct gaps over 1.2 eV, it missed the refractive index measured below the gap by 3% on average, while Abbe numbers were about a quarter too high, and absorption near the edge was often only half the measured."}, "notes": ["If p, d or f levels of Bi form a band edge, spin–orbit coupling mixes them, which can shrink the spread between polarisations.", "The onsets share the error of HSE06's gap. In our tests on 56 compounds of Tl, Pb or Bi, HSE06 without spin–orbit coupling missed the measured gap by 0.5 eV on average, and was usually too wide.", "Coordinates of k are in the reciprocal axes of the conventional cell.", "The remaining notes are on the crystal's structure and ground state.", "Without spin–orbit coupling, the gap in r²SCAN of a compound of Pb, Bi or Po can be far wider than the real one, as it is in PbTe and Bi₂Te₃.", "With spin–orbit coupling a gap in r²SCAN is usually too narrow, so it needn't be nearer the real one than the gap without."], "caution": "Some of these results are doubtful; see the notes after them.", "values": {"refractive_index_at_long_wavelengths": 1.58, "electronic_permittivity": 2.49, "refractive_index_at_589_nm": 1.6, "refractive_index_at_589_nm_by_polarisation": {"along a": 1.61, "along b": 1.59, "along c": 1.6}, "birefringence_at_long_wavelengths": 0.017, "birefringence_at_589_nm": 0.025, "abbe_number": 32, "onset_of_direct_absorption_at_1_per_μm_eV": 4.66, "onset_above_band_gap_eV": 0.0, "onset_of_direct_absorption_at_10_per_μm_eV": 5.6, "direct_absorption_at_589_nm_per_μm": 0, "efficiency_of_an_ideal_solar_cell_0.5_μm_thick_by_direct_absorption_percent": 0.0}, "structure": {"cell": {"a": 4.571, "b": 17.946, "c": 6.974}, "sites": [["Cs", "4c", 0, 0.3232, 0.25], ["Bi", "4c", 0, 0.0874, 0.25], ["F", "4a", 0, 0, 0], ["F", "4c", 0, 0.599, 0.25], ["F", "8f", 0, 0.1749, 0.0361]], "relaxed_in": "r²SCAN", "starting_structure": "a calculated one from the Alexandria database"}, "ground_state": {"method": "r²SCAN", "program": "dft", "energy_above_hull_meV_per_atom": 43, "magnetic_order": "none"}, "notes_on_the_results": {"notes": ["Every transition is moved up by 0.71 eV, which makes the least direct gap 4.66 eV, as in HSE06. That is also its band gap.", "The transition across r²SCAN's least direct gap, at the zone-boundary point k = (0.5, 0.5, 0), is allowed: its Kane energy 2|p|²/m is 2.90 eV, as a mean over polarisations (8.7 along a, 0.00 along b and 0.00 along c).", "Some polarisation reaches 1 per μm at 4.66 eV, and at 5.79 eV all of them do, a spread of 1.13 eV. By axis, it is first reached at 4.66 eV along a, 5.79 eV along b and 5.56 eV along c.", "Up to 12 eV, the mean ε₂, smoothed by 0.1 eV, has peaks of 3.0 at 6.6 eV, 2.4 at 8.9 eV and 1.1 at 10.8 eV.", "Spin–orbit coupling, which is left out, narrows the least direct gap by 1.03 eV, and may move the onsets by as much.", "The remaining notes are on the crystal's structure and ground state.", "The crystal lies 43 meV per atom above another structure of this formula, one built by analogy with a form of TlSbF₄, in space group P2_1/c."]}, "run_times": {"this_property": ["HSE06 single point with band energies (12 atoms, 36 k-points, bands at 1 k-point): 9 s on 16 vCPUs (AMD EPYC).", "r²SCAN single point with independent-particle optics (12 atoms, 60 k-points, 30-point k-mesh for the optics, 105 bands, k·p interpolation between the k-points): 36 s on 4 vCPUs (AMD EPYC).", "r²SCAN single point with independent-particle optics (12 atoms, 60 k-points, 1 k-point for the optics, 28 empty bands): 10 s on 4 vCPUs (AMD EPYC).", "Together these used 5.5 vCPU-minutes."]}}